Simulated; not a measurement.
{"film": "amorphous In–Ga–Zn oxide (In:Ga:Zn = 2:3:1)", "defect": "one H in an oxygen vacancy", "method": "Plane-wave PAW DFT in VASP 6.6.1, with the potentials In_d, Ga_d_GW, Zn, O and H, at 450 eV, in a periodic amorphous cell of about 72 metal atoms, made self-consistent at the one k-point (¼, ¼, ¼). Each run begins with a rough one in PBEsol, which in a charged cell gives a BRMIX warning, as it starts from neutral atoms. Every run is a single point at a structure that r²SCAN relaxed in our DFT code, in a cell that a learned potential had quenched. A defect's structure is a minimum from a search about one site. It needn't be the lowest there, nor its charge the stable one. The cell has one defect for about 100 O, and a uniform background cancels any charge. Its O are matched to the perfect film's by the least movement, which also names any vacant site, and a distance from the defect is from the nearest of that site and its H. r²SCAN and LAK are meta-GGAs, and HSE06 is a screened hybrid. A hyperfine coupling, as ESR or ENDOR sees it, is between the cell's one unpaired electron and a nucleus, with the atoms at rest, scalar relativity and no spin–orbit coupling. It has an isotropic (Fermi contact) part and a dipolar one, and its principal values include both. The core's polarisation is included for O, and left out for the metals. The nuclear g-factors are 5.586 for ¹H, −0.758 for ¹⁷O, 1.231 for ¹¹⁵In, 1.344 for ⁶⁹Ga and 0.350 for ⁶⁷Zn, from PySCF's table. An atom's spin is that within its own sphere, so the atoms' spins add up to less than one, and H's small sphere holds only about 37% of a neutral H atom's. The spread is the share of the atoms over which the spin lies, by the participation ratio of their spins' sizes. The pattern's standard deviation is that in field of all the ESR lines together, resolved splittings included, from the couplings of all the cell's In, Ga and H, taken as those isotopes, over all directions, at a g of 2 and in a much greater field. It isn't one line's width, and where one nucleus gives most of it, ESR may see separate lines. In, Ga and Zn count as bonded to O within 2.65, 2.35 and 2.5 Å, and to H within 2.45, 2.2 and 2.25, and H to O within 1.3.", "film's_making": "The film is modelled by 8 cubic, periodic and stoichiometric cells of 174 atoms, with no surface and no hydrogen of their own. A learned potential cooled each from a melt, at 10 K/ps from 1,900 to 700 K, at no pressure. r²SCAN relaxed the cells to zero pressure, though a cube keeps a shear stress of about 1 GPa, and aged them: it put a vacancy (neutral, and +2) or a proton at each O, or a hydride beside each metal atom, relaxed, undid that and relaxed again, and kept any form that was over 0.04 eV lower with no O–O or metal–metal bond. A wider search can still find lower ones. A sputtered or ALD film isn't made so, and its structure may differ.", "known_errors": "Such a form is almost never the stable one, and many sites have none. Of about 2,100, 99% lay over the mean of the two neighbouring charges in HSE06, and a neutral H atom by 1.7 to 3.2 eV. In eight small radicals in r²SCAN, each element's largest principal values were on average within 3% of those of PySCF with all electrons. In another, whose spin lies in a p orbital of O, r²SCAN's isotropic part there was 50% too large, and HSE06's 4%. At a Zn with spin in its d shell, the core's term that is left out can exceed the isotropic coupling. In six defects' cells in r²SCAN, four k-points moved the largest isotropic coupling by at most 3%, though in three the gap closed, so a larger cell, which wasn't tried, might not hold the electron so. LAK's and HSE06's values are at r²SCAN's structure, and would differ at their own. No second code has repeated a film.", "lab_check": "Against the largest principal values at ten nuclei, of interstitial Zn in ZnSe, H in CaF₂, muonium in MgO and the radicals ZnH, GaO and InO, HSE06's median miss was 5%, with eight within 30%, which passes our bars of 15% and three quarters. r²SCAN's was 5%, and LAK's 6%. But the only Ga and In among them, in GaO and InO, were 46 and 68% too small in HSE06, 30 and 44% in r²SCAN, and 10 and 12% in LAK. We found no measured coupling of a vacancy, or in a film.", "series": "Hyperfine couplings: single H atoms in oxygen vacancies in amorphous In–Ga–Zn oxide (In:Ga:Zn = 2:3:1)", "cell": {"name": "cell 8, site 119", "atoms_with_no_defect": "In24 Ga36 Zn12 O102", "side_Å": 12.92, "film's_density_g/cm³": 5.81}, "charge": "0", "hydrogen_is": "H on metal", "metals_about_the_vacant_site_in_the_perfect_film": "InGaZn", "atoms_within_4_Å_of_the_defect_or_described_below,_by_their_numbers_in_this_cell,_xyz_in_Å": "the vacant site: -0.11 0.27 0.38; H 173: 0.00 0.00 0.00; In 20: 0.73 1.30 -1.02; Zn 71: -1.62 -1.03 -0.15; Ga 48: 1.00 1.21 2.14; O 97: -0.75 -1.84 -1.77; O 120: -2.29 0.52 -1.33; O 166: 1.23 -0.57 2.58; O 108: -1.97 -1.16 1.88; O 131: 2.05 -2.05 -0.50; O 149: -2.39 1.61 1.86; O 145: 0.04 0.98 -2.98; O 111: -0.91 2.99 -0.98; In 3: -2.72 2.16 -0.11; In 19: 1.70 -2.33 1.61; O 119: 2.55 0.53 -2.04; O 132: -0.11 -3.16 1.02; Ga 45: 0.81 -2.74 -1.71; O 72: 1.74 3.07 -0.28; O 147: 0.03 1.98 3.55; Ga 31: -1.73 0.45 -3.29; Ga 54: 3.53 -1.06 -1.09; O 113: 3.90 0.28 0.15; O 125: -3.28 -1.99 -0.80; Ga 42: -1.56 2.78 3.03; Ga 26: -1.34 -2.79 2.52; O 159: 2.71 1.90 2.60; Ga 44: -3.12 -0.04 2.93; Zn 69: 2.56 4.21 -1.76", "about_this_form": ["A wider search in r²SCAN has since found a lower form at this site and charge.", "In r²SCAN this form's highest filled level lies over the conduction edge or within 0.3 eV of it, so in a larger cell the band may take its electrons."], "electrons": "one more than O²⁻, OH⁻, H⁻ and H₂ need", "spin's_spread": {"r²SCAN": 0.024, "LAK": 0.024, "HSE06": 0.021}, "atom_with_the_most_spin_in_its_sphere": {"r²SCAN": "Ga 48", "LAK": "Ga 48", "HSE06": "Ga 48"}, "nuclei,_which_are_any_H_and_the_atoms_with_the_most_spin_or_contact_density": [{"nucleus": "¹H of atom 173", "neighbours_(and_how_many_O_each_metal_has)": "In at 1.80 Å (4 O), Zn at 1.92 Å (4 O); nearest O at 2.66 and 2.70 Å", "spin_in_s,_p_and_d": {"r²SCAN": "0.050 0.001 0.000", "LAK": "0.050 0.001 0.000", "HSE06": "0.048 0.001 0.000"}, "isotropic_coupling_MHz": {"r²SCAN": 197, "LAK": 198, "HSE06": 186}, "principal_values_MHz": {"r²SCAN": [194, 195, 204], "LAK": [194, 195, 205], "HSE06": [181, 182, 193]}}, {"nucleus": "⁶⁹Ga of atom 48", "neighbours": "O at 1.85, 1.88 and 1.91 Å; nearest metal Ga at 3.00 Å", "from_the_defect_Å": 2.28, "in_the_perfect_film": "O at 1.84, 1.88, 1.90, 1.94 and 2.31 Å; nearest metal Ga at 2.94 Å", "moved_from_there_Å": 1.55, "spin_in_s,_p_and_d": {"r²SCAN": "0.172 0.134 -0.002", "LAK": "0.181 0.136 -0.004", "HSE06": "0.177 0.135 0.001"}, "isotropic_coupling_MHz": {"r²SCAN": 3378, "LAK": 3603, "HSE06": 3450}, "principal_values_MHz": {"r²SCAN": [3298, 3299, 3537], "LAK": [3516, 3517, 3775], "HSE06": [3367, 3369, 3615]}}, {"nucleus": "¹⁷O of atom 159", "neighbours_(and_how_many_O_each_metal_has)": "Ga at 1.86 Å (4 O), Ga at 1.91 Å (3 O), In at 2.09 Å (6 O)", "from_the_defect_Å": 3.94, "in_the_perfect_film": "Ga at 1.84 Å (4 O), Ga at 1.97 Å (5 O), In at 2.09 Å (6 O)", "spin_in_s,_p_and_d": {"r²SCAN": "0.006 0.041 0.000", "LAK": "0.006 0.045 0.000", "HSE06": "0.007 0.042 0.000"}, "isotropic_coupling_MHz": {"r²SCAN": -57.6, "LAK": -58.5, "HSE06": -59.0}, "principal_values_MHz": {"r²SCAN": [-48.9, -49.1, -74.8], "LAK": [-49.8, -50.0, -75.6], "HSE06": [-49.9, -50.3, -76.7]}}, {"nucleus": "¹⁷O of atom 147", "neighbours_(and_how_many_O_each_metal_has)": "Ga at 1.86 Å (4 O), Ga at 1.87 Å (4 O), Ga at 1.88 Å (3 O)", "from_the_defect_Å": 3.61, "in_the_perfect_film": "Ga at 1.86 Å (4 O), Ga at 1.88 Å (4 O), Ga at 1.90 Å (5 O)", "moved_from_there_Å": 0.23, "spin_in_s,_p_and_d": {"r²SCAN": "0.006 0.037 0.000", "LAK": "0.006 0.040 0.000", "HSE06": "0.006 0.036 0.000"}, "isotropic_coupling_MHz": {"r²SCAN": -53.3, "LAK": -53.7, "HSE06": -53.7}, "principal_values_MHz": {"r²SCAN": [-45.3, -45.6, -69.0], "LAK": [-45.7, -45.8, -69.6], "HSE06": [-45.5, -46.0, -69.6]}}, {"nucleus": "⁶⁷Zn of atom 71", "neighbours": "O at 2.01, 2.03, 2.06 and 2.07 Å; H at 1.92 Å; nearest metal In at 3.19 Å", "from_the_defect_Å": 1.92, "in_the_perfect_film": "O at 1.95, 1.97, 1.98 and 2.04 Å; nearest metal Ga at 3.11 Å", "moved_from_there_Å": 0.31, "spin_in_s,_p_and_d": {"r²SCAN": "0.005 0.006 0.010", "LAK": "0.005 0.006 0.009", "HSE06": "0.005 0.006 0.007"}, "isotropic_coupling_MHz": {"r²SCAN": 22.9, "LAK": 20.9, "HSE06": 22.1}, "principal_values_MHz": {"r²SCAN": [20.0, 21.6, 27.2], "LAK": [18.0, 19.5, 25.3], "HSE06": [19.6, 20.8, 26.0]}}, {"nucleus": "⁶⁷Zn of atom 69", "neighbours": "O at 1.93, 2.02, 2.04, 2.05 and 2.28 Å; nearest metal Ga at 2.67 Å", "from_the_defect_Å": 5.21, "in_the_perfect_film": "O at 1.92, 2.03, 2.03, 2.06 and 2.27 Å; nearest metal Ga at 2.71 Å", "moved_from_there_Å": 0.06, "spin_in_s,_p_and_d": {"r²SCAN": "0.003 0.003 0.001", "LAK": "0.003 0.003 0.001", "HSE06": "0.003 0.003 0.001"}, "isotropic_coupling_MHz": {"r²SCAN": 14.7, "LAK": 13.8, "HSE06": 12.6}, "principal_values_MHz": {"r²SCAN": [14.0, 14.2, 16.0], "LAK": [13.0, 13.2, 15.1], "HSE06": [11.9, 12.1, 13.7]}}, {"nucleus": "¹¹⁵In of atom 20", "neighbours": "O at 2.10, 2.17, 2.23 and 2.36 Å; H at 1.80 Å; nearest metal Ga at 3.17 Å", "from_the_defect_Å": 1.8, "in_the_perfect_film": "O at 2.06, 2.08, 2.14, 2.20 and 2.32 Å; nearest metal Zn at 3.20 Å", "moved_from_there_Å": 0.16, "spin_in_s,_p_and_d": {"r²SCAN": "-0.011 0.002 0.011", "LAK": "-0.015 -0.002 0.011", "HSE06": "-0.012 0.004 0.011"}, "isotropic_coupling_MHz": {"r²SCAN": -340, "LAK": -390, "HSE06": -343}, "principal_values_MHz": {"r²SCAN": [-312, -351, -358], "LAK": [-361, -398, -410], "HSE06": [-314, -356, -361]}}], "ESR_pattern's_standard_deviation_mT": {"whole": {"r²SCAN": 139.7, "LAK": 149.6, "HSE06": 142.5}, "without_the_nucleus_that_adds_most": {"r²SCAN": 35.9, "LAK": 40.6, "HSE06": 35.8}}, "run_times": ["r²SCAN single point with spin, and hyperfine couplings, in VASP (174 atoms): 3,549 s on 16 vCPUs (AMD EPYC).", "LAK single point with spin, and hyperfine couplings, in VASP (174 atoms): 2,094 s on 16 vCPUs (Intel Xeon).", "HSE06 single point with spin, and hyperfine couplings, in VASP (174 atoms): 3,715 s on 32 vCPUs (Intel Xeon)."]}